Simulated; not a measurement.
{"formula": "Ba3Si2As4", "space_group": "C2/c", "property": "point defect", "of": {"defect": "Te on As's site", "site": ["As", "8f", 0.2394, 0.4276, 0.2545]}, "method": {"name": "r²SCAN+rVV10 supercell at one k-point, searched from several starting structures in PBEsol, corrected for its size, and set against HSE06's band edges", "program": "VASP 6.6.1, with our DFT code for the band edges and the permittivity, and pydefect 0.10.1 for the correction", "known_error": "Twenty donors' levels were 0.15 eV from measured ones on average, but the seven deeper than 0.1 eV were 0.4 off and the worst 1.4; formation energies were 0.5 eV off for Schottky and Frenkel pairs, nearly all in halides, and a like calculation of neutral oxygen vacancies was 0.8 eV off."}, "notes": ["Only the nearest neighbours are listed, so longer bonds may be left out."], "caution": "Some of these results are doubtful; see the notes after them.", "structure": {"cell": {"a": 9.566, "b": 17.481, "c": 7.718, "beta": 122.58}, "sites": [["Ba", "4e", 0, 0.0565, 0.25], ["Ba", "4e", 0, 0.5659, 0.25], ["Ba", "4e", 0, 0.8097, 0.25], ["Si", "8f", 0.148, 0.3186, 0.3435], ["As", "8f", 0.2394, 0.4276, 0.2545], ["As", "8f", 0.2455, 0.198, 0.2945]], "relaxed_in": "r²SCAN+rVV10", "starting_structure": "a measured one from the Crystallography Open Database"}, "values": {"host_band_gap_eV": 1.32, "stable_charges": [1, 0], "transition_levels": [{"charges": "+1/0", "above_valence_band_eV": 1.31, "below_conduction_band_eV": 0.02, "kind": "shallow donor"}], "formation_energy_with_fermi_level_at_valence_band_top_eV": {"+1": 0.2, "0": 1.5}, "formation_energy_with_fermi_level_in_mid_gap_eV": 0.86, "growth_for_these_energies": {"favours_the_defect": "most", "chemical_potentials_from_elements_at_0_K_eV": {"Te": -1.85, "As": -0.47}, "in_equilibrium_with": ["elemental Si", "solid BaTe from the Materials Project", "solid Ba₃Si₄As₆ (structure by analogy)"]}}, "ground_state": {"method": "r²SCAN+rVV10", "program": "our DFT code", "energy_above_hull_meV_per_atom": 0, "magnetic_order": "none"}, "notes_on_the_results": {"notes": ["Charges from +1 to −1 were calculated, in a supercell of 54 atoms whose images lie 10.9 Å apart. There, at one mean-value k-point, away from Γ, VASP relaxed ten defect structures with PBEsol, and then, with r²SCAN+rVV10, the best at each charge that the defect held. A relaxation stops, often at its first step in the second functional, once it is predicted to gain under 4 meV more in the first or 8 meV in the second, and that gain is counted. One that runs out of steps may have up to 50 meV left. The size correction (after Kumagai and Oba) uses a static permittivity of 16 to 21 by axis. Of two sites it is on the one that is lowest at a charge of +1, by 0.27 eV in PBEsol. Its other charges were started only there, and on another site its levels may differ.", "Aligned by the mean electrostatic potential, HSE06's valence-band top lies 0.21 eV below r²SCAN+rVV10's, and its conduction-band bottom 0.15 eV above r²SCAN+rVV10's, whose gap is 0.97 eV with the supercell's settings. Unless it is said below, a deep level stays put while those edges move, so its depth changes by that edge's shift.", "The level (+1/0) is shallow: no deeper state of its electron was found by a search that began in PBEsol, and a hydrogen-like model with a calculated band mass of 0.4 free-electron masses binds it by roughly 0.017 eV.", "At a charge of +1, it has 1 Si at 2.61 Å, where As had 1 Si at 2.35 Å.", "At a charge of −1 the extra electrons spread widely from each of the search's usual starting structures that settled in PBEsol, whose conduction band lies too low. So three distorted starting structures were relaxed again at a k-point where that band lies 0.11 eV higher. None gave a settled structure with those electrons localised in the gap. A DX centre isn't ruled out.", "The remaining notes are on the crystal's structure and ground state.", "At its size, the gap in r²SCAN+rVV10 is typically 20 to 40% too narrow, by our tests, and can be under half the real one."]}, "run_times": {"this_property": ["Our DFT code, r²SCAN single point (18 atoms, 3×3×3 k-mesh): 14 s on 4 vCPUs (AMD EPYC).", "Our DFT code, r²SCAN single point (18 atoms, 80 k-points): 10 s on 16 vCPUs (AMD EPYC).", "Our DFT code, r²SCAN single point with band energies, 4 runs (18 atoms, 3×3×3 k-mesh): from 8 s (bands at 15 k-points) to 19 s (bands at 71 k-points) on 16 vCPUs (AMD EPYC), summing to 46 s.", "Our DFT code, r²SCAN single point with band energies (18 atoms, 36 k-points, bands at 4 k-points): 11 s on 4 vCPUs (AMD EPYC 9R45).", "Our DFT code, HSE06 single point with band energies (18 atoms, 36 k-points, bands at 4 k-points): 2.5 min on 32 vCPUs (AMD EPYC).", "Our DFT code, r²SCAN DFPT Γ-point phonons, permittivity and Born charges with their ground state (18 atoms, 48 k-points, further k-points of its own for the field's response): 9 s on one H100 GPU.", "pydefect, finite-size charge corrections, 9 runs: 2 s each on 4 vCPUs (AMD EPYC), summing to 18 s.", "Its runs, timed or not, include those on the perfect crystal, and any on an element, but not those behind its hull of competing phases."]}}